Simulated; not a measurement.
{"formula": "ZrS3", "space_group": "Cmcm", "property": "relaxed structure and formation energy", "method": {"name": "r²SCAN+rVV10", "program": "dft", "known_error": "On layered crystals in our tests, it missed measured formation enthalpies by 0.08 eV per atom and volumes by 1.9% on average. Its competing phases and elements may have used one too. Put on one zero, their energies agreed within 0.13 meV per atom in nine of ten, but about one magnetic run in fifty ended in another state."}, "notes": ["A learned potential took the relaxation's first steps, and DFT finished it. No distortion of lower symmetry was looked for, except any that an order of spins or orbitals brings, so the crystal may be unstable against one.", "The hull is built from a list of measured and predicted phases of these elements, in the same method. Most of those were relaxed by a learned potential and then loosely by DFT, which in a few left the potential's cell as it was.", "In our tests the cohesive energies of 22 transition metals missed by 0.4 eV per atom on average, and a compound carries its elements' errors in proportion.", "A label such as S1 counts that element's sites, in the structure's order.", "The formation energy is relative to ω-Zr (lower in r²SCAN+rVV10 than its usual form) and orthorhombic S₈.", "The gap in r²SCAN+rVV10 is typically 20 to 30% too narrow, by our tests."], "caution": "Some of these results are doubtful; see the notes after them.", "values": {"formation_energy_eV_per_atom": -1.432, "energy_above_hull_meV_per_atom": 7, "cohesive_energy_eV_per_atom": 5.23, "band_gap_eV": 1.26, "gap_is_direct": true, "least_direct_gap_eV": 1.26, "density_g_per_cm3": 3.65, "volume_Å3_per_atom": 21.32, "magnetic_order": "none", "dimensions_of_bonding": 2, "is_polar": false, "nearest_neighbours_Å": {"S–S": 2.07, "Zr–S": 2.61}, "neighbours": {"Zr": "8 S (2 at 2.61, 4 at 2.62 and 2 at 2.72 Å)", "S1": "4 Zr (2 at 2.61 and 2 at 2.72 Å)", "S2": "1 S at 2.07 Å and 2 Zr at 2.62 Å"}, "shortest_distances_of_other_pairs_Å": {"Zr–Zr": 3.64}, "lowest_mixture_of_other_formulas": [{"formula": "ZrS2", "space_group": "P-3m1", "share_of_atoms": 0.75, "formation_energy_eV_per_atom": -1.796, "structure_is_from": "the Materials Project"}, {"formula": "S", "share_of_atoms": 0.25}], "energy_above_that_mixture_meV_per_atom": -85}, "measured": ["Measured on ZrS3 (P21/m): band gap 1.91 eV.", "Measured on ZrS3 (P21/m): density 3.82 g/cm³.", "Measured on ZrS3 (monoclinic, P21/m): density 3.66 g/cm³ (298 K).", "Measured on ZrS3 (P21/m): formation enthalpy -619.8 kJ/mol, or -1.606 eV/atom (powder, assessed value from Chemical Thermodynamics of Zirconium).", "Measured on ZrS3 (P21/m): formation enthalpy -619.8 kJ/mol (powder, assessed value from Chemical Thermodynamics of Zirconium).", "Measured on ZrS3 (monoclinic, P21/m): optical gap 2.17 eV (single crystal, optical transmission).", "Measured on ZrS3 (ZrSe3 type, P21/m): optical gap 2.2 eV (optical absorption).", "Measured on ZrS3 (ZrSe3 type, P21/m): smallest direct gap 2.57 eV (single crystal, E perpendicular to b, optical absorption)."], "structure": {"cell": {"a": 5.144, "b": 18.237, "c": 3.637}, "sites": [["Zr", "4c", 0, 0.1742, 0.25], ["S", "4c", 0, 0.7233, 0.25], ["S", "8g", 0.2015, 0.9118, 0.25]], "relaxed_in": "r²SCAN+rVV10", "before_relaxation": {"source": "a calculated one from the Alexandria database", "space_group": "Cmcm", "cell": {"a": 5.198, "b": 19.686, "c": 3.657}, "sites": [["Zr", "4c", 0, 0.1794, 0.25], ["S", "4c", 0, 0.7251, 0.25], ["S", "8g", 0.1997, 0.9009, 0.25]]}}, "notes_on_the_results": {"notes": ["In a separate calculation of its elastic constants at 0 K, a strain lowered the structure's energy, so it came out mechanically unstable. These values are for it undistorted.", "The strongest bonds, judged by their lengths, form layers, and the shortest contact between those is S–S at 3.70 Å.", "The crystal lies 7 meV per atom above another structure of this formula, one from the Materials Project in space group P2_1/m. That structure has a formation energy of −1.439 eV per atom and 20.9 Å³ per atom, and is listed with 8 atoms in its primitive cell. On its own mesh of k-points, that structure's gap is 1.5 eV in r²SCAN+rVV10. The Materials Project or the COD lists a sample in that space group.", "No moments survive from a start with parallel spins.", "The band gap is direct, at the zone-boundary point k = (0, 1, 0). Here k is in the reciprocal axes of the conventional cell."]}, "run_times": {"relaxation_and_ground_state": ["The learned potential PET-MAD, first guess at the structure, which DFT may not use (8 atoms): 11 s on 4 vCPUs (Intel Xeon).", "r²SCAN+rVV10 single point (8 atoms, 60 k-points, spin-polarised): 8 s on 4 vCPUs (AMD EPYC).", "r²SCAN+rVV10 relaxation (8 atoms, 60 k-points, 8 steps): 16 s on 4 vCPUs (AMD EPYC).", "r²SCAN+rVV10 relaxation (8 atoms, 200 k-points, 2 steps): 5 s on 16 vCPUs (AMD EPYC).", "r²SCAN+rVV10 single point with band energies, 2 runs (8 atoms, 60 k-points): 4 s (bands at 4 k-points) and 10 s (bands at 83 k-points) on 4 vCPUs (AMD EPYC).", "Together these used 4.6 vCPU-minutes."]}}